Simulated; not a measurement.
{"formula": "LaMn12C6", "space_group": "R-3m", "property": "magnetic ground state among collinear orders", "method": {"name": "r²SCAN", "program": "dft", "known_error": "On metals of V to Ni other than oxides and halides in our tests, it told rightly whether a magnet has a net moment or is an antiferromagnet in 82 of 96, made strong magnets' net moments 14% too large on average, and gave moments to 13 of 22 that have no magnetic order. Its competing phases and elements may have used any of our builds. Put on one zero, their energies agreed within 0.13 meV per atom in nine of ten, but about one magnetic run in fifty ended in another state."}, "notes": ["The moments are spins alone, and a site's is that within a sphere whose radius is about 0.4 of its atom's shortest bond.", "A label such as Mn1 counts that element's sites, in the structure's order.", "The polarisation is averaged over about 0.1 eV.", "Moments that are too large can reverse the polarisation's sign, as they do in iron.", "In our tests r²SCAN made most magnetic metals' net moments too large, a few by over half. A weak moment can be several times too large, and even a large one may not be real.", "r²SCAN's large moments on Mn made several metals' volumes over 5% too large in our tests."], "caution": "Some of these results are doubtful; see the notes after them.", "structure": {"cell": {"a": 9.693, "c": 7.632}, "sites": [["La", "3a", 0, 0, 0], ["Mn", "18g", 0.3683, 0, 0.5], ["Mn", "18h", 0.0894, 0.9106, 0.3642], ["C", "18h", 0.1503, 0.8497, 0.6291]], "relaxed_in": "r²SCAN", "starting_structure": "a calculated one from the Alexandria database"}, "values": {"magnetic_order": "ferrimagnetic", "kind_of_order_is_decided_in_this_method": true, "net_moment_μB_per_formula_unit": 4.99, "magnetisation_T": 0.28, "site_moments_μB": {"La": -0.1, "Mn1": -2.18, "Mn2": 3.0, "C": 0.09}, "spin_polarisation_at_fermi_level_percent": 11, "list_of_orders": [{"order": "the ground state's order (spins opposed in all of the Mn1–Mn2 pairs at 2.54 Å and all at 2.61 Å)", "energy_meV_per_magnetic_atom": -117}, {"order": "spins opposed in none of the Mn1–Mn2 pairs at 2.54 Å and all at 2.61 Å", "energy_meV_per_magnetic_atom": -80}, {"order": "spins opposed in 5/6 of the Mn1–Mn2 pairs at 2.54 Å and 1/6 at 2.61 Å", "energy_meV_per_magnetic_atom": -68}, {"order": "spins opposed in 2/3 of the Mn1–Mn2 pairs at 2.54 Å and 2/3 at 2.61 Å", "energy_meV_per_magnetic_atom": -53}, {"order": "parallel spins (1.3 to 2.5 μB on Mn)", "energy_meV_per_magnetic_atom": 0}]}, "ground_state": {"method": "r²SCAN", "program": "dft", "energy_above_hull_meV_per_atom": 142}, "notes_on_the_results": {"notes": ["By their coarse meshes of k-points, the list's energies can be several meV off.", "Spins are opposed in all of the Mn1–Mn2 pairs at 2.54 Å and in none of the Mn1–Mn1 pairs at 2.55 Å.", "This is the lowest state found from 67 collinear starts. The list's distances and energies, per Mn, are from rougher runs with fewer k-points, on one structure close to the final one. With the two compared states relaxed and with the full k-points, this state lies 71 meV per Mn below parallel spins. The list leaves out further states, from −38 up."]}}